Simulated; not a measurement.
{"formula": "MnFe2SnN", "space_group": "P4/mmm", "property": "orbital make-up of the electronic states", "method": {"name": "r²SCAN, with Löwdin's projections of the states", "program": "our DFT code", "known_error": "In our tests on 61 crystals, our DFT code and VASP agreed within 0.05 eV on a centre and 1 point on a share nine times in ten, but another choice of orbitals often changes a share by 10 to 60% of itself, and typically moves a centre by 0.1 eV, or by 0.3 for an early metal's d and 0.7 for a metal's p."}, "notes": ["Our DFT code projects the states on free atoms' orbitals, made orthogonal by Löwdin's method, and our own script averages over energy, so counts and shares are approximate.", "A shell's centre is the mean energy of the middle 80% of its filled states, over all its element's atoms, and its marks are the means around their 10% and 90% points. Its count includes its share of the bonds, so a formally empty shell has one too.", "What a shell has below the lowest energy that is counted, as in the 2s bands of N, O and F, is left out, so its count can be short.", "Energies are from the Fermi level, and states are counted down to −12 eV, or −17 for Sn 5s. A shell may have gaps between its marks, so its centre is a mean and needn't be a level. Weight in a distant band can pull a mark far out, and the centre too.", "Densities of states are of both spins, and are converged to about 5%, except beside narrow peaks and in dips. Those at the Fermi level are averaged over about 0.1 eV, so beside a steep edge they take in its tail.", "The rest of the states lies in shells that aren't named, such as most elements' outer s, or in no orbital, as between the atoms. Most metals' empty p shells aren't projected on, so their neighbours' counts and shares take in part of that weight.", "These states are calculated without spin–orbit coupling, which would split Sn 5p.", "The remaining notes are on the crystal's structure and ground state.", "r²SCAN can give a metal moments that are too large, or that the real one lacks, and can choose the wrong order.", "r²SCAN puts the magnetic metals Cr, Fe and Co too low in energy beside many of their compounds, so this crystal's energy above the hull may be too high."], "structure": {"cell": {"a": 3.923, "c": 4.122}, "sites": [["Mn", "1a", 0, 0, 0], ["Fe", "2e", 0, 0.5, 0.5], ["Sn", "1c", 0.5, 0.5, 0], ["N", "1b", 0, 0, 0.5]], "relaxed_in": "r²SCAN", "starting_structure": "a calculated one from the Alexandria database"}, "values": {"filled_shells": {"Mn 3d": {"electrons_per_atom": 5.7, "centre_eV": -3.02, "lower_mark_eV": -5.6, "upper_mark_eV": -0.9}, "Fe 3d": {"electrons_per_atom": 6.7, "centre_eV": -2.82, "lower_mark_eV": -5.6, "upper_mark_eV": -0.7}, "Sn 5s": {"electrons_per_atom": 1.5, "centre_eV": -8.63, "lower_mark_eV": -10.2, "upper_mark_eV": -3.2}, "Sn 5p": {"electrons_per_atom": 3.2, "centre_eV": -3.95, "lower_mark_eV": -6.9, "upper_mark_eV": -1.0}, "N 2p": {"electrons_per_atom": 4.4, "centre_eV": -6.3, "lower_mark_eV": -8.0, "upper_mark_eV": -2.8}}, "states_at_the_fermi_level_per_eV_per_atom": 0.42, "mean_states_per_eV_per_atom_in_ranges_from_the_fermi_level": {"−1.5 to 0 eV": 0.71, "−0.3 to 0 eV": 0.54, "0 to 0.3 eV": 0.39, "0 to 1.5 eV": 0.68}, "shares_at_the_fermi_level_percent": {"Fe 3d": 59, "Mn 3d": 21, "Sn 5p": 9, "N 2p": 3, "the rest": 7}, "states_at_the_fermi_level_per_eV_per_atom_of_its_element": {"Mn 3d": 0.44, "Fe 3d": 0.62, "Sn 5s": 0.01, "Sn 5p": 0.19, "N 2p": 0.064}}, "ground_state": {"method": "r²SCAN", "program": "our DFT code", "energy_above_hull_meV_per_atom": 165, "magnetic_order": "ferrimagnetic"}, "notes_on_the_results": {"notes": ["Within 1.5 eV of the Fermi level the density of states, per eV and atom and averaged over about 0.1 eV, is highest (1.38) at the upper end of that range. Within 1.5 eV of the Fermi level it is lowest (0.38) at +0.15 eV."]}, "run_times": {"this_property": ["Our DFT code, r²SCAN single point with density of states (5 atoms, 9×9×9 k-mesh, 4,624-point k-mesh for the density of states, spin-polarised): 60 s on 16 vCPUs (AMD EPYC)."]}}